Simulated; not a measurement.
{"formula": "Cs2Zn(SO4)2·6H2O", "space_group": "P2_1/c", "property": "a calculation that gave no result", "of": {"calculation": "Bader's analysis"}, "method": {"name": "Bader's analysis, for the crystal as relaxed in r²SCAN", "program": "dft"}, "notes": ["The remaining notes are on the crystal's structure and ground state.", "The gap in r²SCAN is typically 20 to 30% too narrow, by our tests."], "structure": {"cell": {"a": 6.368, "b": 12.782, "c": 9.282, "beta": 106.84}, "sites": [["Cs", "4e", 0.355, 0.1449, 0.629], ["Zn", "2a", 0, 0, 0], ["H", "4e", 0.0163, 0.6826, 0.653], ["H", "4e", 0.0741, 0.5961, 0.7775], ["H", "4e", 0.0876, 0.1295, 0.2352], ["H", "4e", 0.3085, 0.6392, 0.5235], ["H", "4e", 0.3178, 0.0992, 0.2091], ["H", "4e", 0.333, 0.5603, 0.4026], ["S", "4e", 0.2587, 0.6455, 0.1048], ["O", "4e", 0.0104, 0.1089, 0.8277], ["O", "4e", 0.0579, 0.6818, 0.1415], ["O", "4e", 0.1616, 0.1128, 0.1592], ["O", "4e", 0.1993, 0.5789, 0.969], ["O", "4e", 0.2941, 0.5645, 0.4972], ["O", "4e", 0.3867, 0.7373, 0.0813], ["O", "4e", 0.3971, 0.5832, 0.2332]], "relaxed_in": "r²SCAN", "starting_structure": "a calculated one from the Materials Project"}, "ground_state": {"method": "r²SCAN", "program": "dft", "energy_above_hull_meV_per_atom": 0, "magnetic_order": "none"}, "notes_on_the_results": {"notes": ["The DFT code has no result, since this run didn't finish."]}, "run_times": {"this_calculation": ["r²SCAN single point with Bader charges, stopped by an error, 3 runs (62 atoms, 63 k-points): 3.0 to 4.7 min each on 16 vCPUs (AMD EPYC), summing to 11 min."]}}